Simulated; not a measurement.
{"formula": "Mg2Si", "space_group": "Fm-3m", "property": "sound speeds, the Debye temperature, and rough estimates of the thermal conductivity", "method": {"name": "Christoffel's equation for sound, starting from the crystal as relaxed in r²SCAN", "program": "VASP 6.6.1", "run_in": "r²SCAN", "by_quantity": ["Debye temperature, longitudinal speed of sound, transverse speed of sound: r²SCAN, from the elastic constants"], "in_general": "The elastic constants, from strained cells in the ground state's own method, give the speeds and the Debye temperature. Cahill's model gives the conductivity of a glass, and Slack's formula a rough one for the crystal, with no scattering calculated and the anharmonicity guessed from Poisson's ratio. In our test on 51 measured crystals, with r²SCAN's elastic constants, Slack's was typically off by a factor of 2.6, either way. The ground state's own program gives the stresses. Our own scripts fit the elastic constants to them, and apply the published formulas."}, "structure": {"cell": {"a": 6.327}, "sites": [["Mg", "8c", 0.25, 0.25, 0.25], ["Si", "4a", 0, 0, 0]], "relaxed_in": "r²SCAN", "starting_structure": "a measured one from the Crystallography Open Database"}, "values": {"longitudinal_sound_speed_of_a_polycrystal_in_km/s": 7.98, "shear_sound_speed_of_a_polycrystal_in_km/s": 5.07, "Debye_mean_of_the_sound_speeds_in_km/s": 5.58, "highest_sound_speed_in_any_direction_in_km/s": 8.03, "lowest_sound_speed_in_any_direction_in_km/s": 5.04, "acoustic_impedance_of_a_polycrystal_in_MRayl": 16.1, "Debye_temperature_from_the_elastic_constants_in_K": 601, "least_lattice_thermal_conductivity_at_300_K_by_Cahill's_model_in_W/(m_K)": 1.07, "lattice_thermal_conductivity_at_300_K_by_Slack's_formula_in_W/(m_K)": 62.4}, "notes_on_the_results": {"notes": ["Sound, from the elastic constants by VASP's r²SCAN: in a polycrystal 7.98 km/s lengthwise and 5.07 in shear, from a bulk modulus of 59.1 GPa, a shear modulus of 51.8 GPa and a density of 2.01 g/cm³. Its acoustic impedance is 16.1 MRayl.", "The three waves' speeds in km/s are 8.03, 5.04 and 5.04 along a. Over all directions they range from 5.04 to 8.03.", "Debye temperature: 601 K, from a mean speed of 5.58 km/s, which is over the single crystal's directions and weights the slowest waves most.", "Cahill's model gives 1.07 W/(m K) at 300 K for the conductivity that its lattice would have as a glass, which is roughly the least that it could have.", "Slack's formula gives 62 W/(m K) at 300 K, for 3 atoms in the primitive cell and a Grüneisen parameter of 1.15, which is only guessed from Poisson's ratio, 0.16. No scattering of phonons was calculated."]}, "run_times": {"this_calculation": ["The learned potential PET-OMat, finite-difference Hessian to precondition DFT's relaxation, 2 runs (3 atoms): 10 s each on 4 vCPUs (AMD EPYC).", "VASP, r²SCAN relaxation in a fixed cell for the elastic constants, 2 runs (3 atoms, 9×9×9 k-mesh, 2 steps): 30 to 39 s each on 16 vCPUs (AMD EPYC).", "Together these used 20 vCPU-minutes."]}}